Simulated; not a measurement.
{"formula": "Sc3HfTi2N6", "space_group": "C2/m", "property": "electric field gradients and quadrupole couplings", "method": {"name": "r²SCAN", "program": "dft", "known_error": "In our tests on 74 crystals, 83 quadrupole couplings of various elements lay typically 10% from the measured ones, and within 25% four times in five, though small ones can be far off."}, "notes": ["The gradients are for atoms at rest. Vzz is the tensor's principal value of largest size. A coupling is the size of eQVzz/h, for the isotope's tabulated quadrupole moment Q (Stone, IAEA, INDC(NDS)-0833, 2021). A site's number counts its element's sites in the structure's order.", "Spin–orbit coupling is left out, which can move the gradients at and beside Hf. In our tests it moved some heavy elements' by next to nothing, and Bi's in Bi₂Se₃ by over half."], "caution": "Some of these results are doubtful; see the notes after them.", "structure": {"cell": {"a": 5.391, "b": 9.332, "c": 5.421, "beta": 109.35}, "sites": [["Sc", "2a", 0, 0, 0], ["Sc", "4g", 0, 0.3321, 0], ["Hf", "2d", 0, 0.5, 0.5], ["Ti", "4h", 0, 0.1659, 0.5], ["N", "4i", 0.2421, 0, 0.7396], ["N", "8j", 0.249, 0.3313, 0.7405]], "relaxed_in": "r²SCAN", "starting_structure": "a calculated one from the Alexandria database"}, "values": {"sites": {"Sc1": {"Vzz_1e21_V_per_m2": -0.98, "asymmetry": 0.05, "Vzz_axis": "towards a neighbouring N", "isotope": "45Sc", "quadrupole_coupling_size_MHz": 5.2, "highest_NQR_line_MHz": 1.12}, "Sc2": {"Vzz_1e21_V_per_m2": 0.5, "asymmetry": 0.59, "Vzz_axis": "towards a neighbouring N", "isotope": "45Sc", "quadrupole_coupling_size_MHz": 2.66, "highest_NQR_line_MHz": 0.55}, "Hf": {"Vzz_1e21_V_per_m2": 0.7, "asymmetry": 0.64, "isotope": "177Hf", "quadrupole_coupling_size_MHz": 57.4, "highest_NQR_line_MHz": 11.8}, "Ti": {"Vzz_1e21_V_per_m2": -0.5, "asymmetry": 0.23, "isotope": "49Ti", "quadrupole_coupling_size_MHz": 2.97, "highest_NQR_line_MHz": 0.633}, "N1": {"Vzz_1e21_V_per_m2": -0.85, "asymmetry": 0.09, "isotope": "14N", "quadrupole_coupling_size_MHz": 0.419, "highest_NQR_line_MHz": 0.324}, "N2": {"Vzz_1e21_V_per_m2": -0.91, "asymmetry": 0.12, "isotope": "14N", "quadrupole_coupling_size_MHz": 0.451, "highest_NQR_line_MHz": 0.352}}}, "ground_state": {"method": "r²SCAN", "program": "dft", "energy_above_hull_meV_per_atom": 28, "magnetic_order": "none"}, "notes_on_the_results": {"notes": ["At Hf, Ti, N1 and N2, a coarser mesh of k-points may change the gradient by up to a quarter, or by 0.04 × 10²¹ V/m² where it is small."]}, "run_times": {"this_property": ["r²SCAN single point with electric field gradients, 2 runs (12 atoms): 12 s (9×9×9 k-mesh) and 21 s (1,470 k-points) on 16 vCPUs (AMD EPYC)."]}}